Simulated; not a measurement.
{"material": "amorphous As₃₂Ge₁₈Se₃₁S₁₉", "family": "infrared chalcogenide glasses", "design": {"base": "As", "second": "Ge", "second_percent": 18, "third": "S", "third_percent": 19, "fourth": "Se", "fourth_percent": 31}, "nominal_atomic_percent": {"As": 32.0, "Ge": 18.0, "S": 19.0, "Se": 31.0}, "method": "One cell of this glass, which learned potentials quenched from the melt and DFT then relaxed. One cell's values scatter about the glass's. The melts were cooled under a load, which was chosen to bring six trial glasses near their measured densities. So fast a quench leaves more disorder than a real glass has, and the composition may really crystallise or unmix. VASP then calculated the cells in r²SCAN+rVV10 at one k-point, without spin. A cell counts as relaxed if no force is over 0.15 eV/Å. A learned potential proposes how the ions follow a strain or a field, and directions in which it slides are pinned. That can leave one cell's modulus a fifth too high. The moduli are Voigt's averages, an upper bound. Neighbours are counted within 0.4 Å of the sum of their covalent radii but not across four-membered rings, and their means are over the atoms. The mean bond length averages each kind of bond's median. The formation energy is from the elements' crystals and molecules, whose runs had their own cutoff and k-meshes, with no correction. The electrons' responses are plain r²SCAN's. The spectrum is of independent electrons on a finer mesh, with the empty bands raised by HSE06's shift. Tauc's line is fitted where α is 100,000 to 400,000 per cm. The index is at 1550 nm, from that spectrum alone. The index leaves out the defects' absorption, below the Tauc gap or under 0.25 eV in r²SCAN. A nearly gapless cell's index can be a fifth from the others'.", "check_against_measurements": {"summary": "Against measurements on chalcogenide films and glasses, this method's mean error, and its root-mean-square error in a change, were: density 3% low and 4% (32 cases, and 1 with no value); Young's modulus 14% low and 20% (32 cases); index 7% high and 11% (18 cases); dielectric constant κ 4% high and 24% (8 cases, and 2 with no value); Tauc gap 22% low and 29% (27 cases). Over amorphous materials of all sorts, they were 1% high and 2% for 50 bond lengths, and 1% high and 13% for 53 coordination numbers. Between like materials the Tauc gap did no better than predicting no change. There were too few cases to judge dielectric constant κ. No formation energy or thermal conductivity was compared.", "properties": {"density": {"bar": "met", "least_change_taken_as_resolved": "10%"}, "Young's modulus": {"bar": "missed, with an error in a change of 20%, against a bar of 13% and 44% for predicting no change", "least_change_taken_as_resolved": "22%"}, "refractive index": {"bar": "missed, with an error in a change of 11%, against a bar of 3.5% and 22% for predicting no change", "least_change_taken_as_resolved": "13%"}, "mean bond length": {"bar": "missed, with an error in a change of 2.7% among films, against a bar of 2% and 22% for predicting no change", "least_change_taken_as_resolved": "4%"}, "mean coordination number": {"bar": "missed, with an error in a change of 13% (15% among films), against a bar of 10% and 69% for predicting no change", "least_change_taken_as_resolved": "17%"}}, "failed": {"Tauc gap, between like materials": "an error in a change of 29%, against a bar of 9% and 24% for predicting no change"}}, "atoms_in_the_cell": {"As": 32, "Ge": 18, "S": 19, "Se": 31}, "density_g_per_cm3": 4.179, "youngs_modulus_gpa": 26.987, "mean_coordination": 2.66, "mean_bond_length_angstrom": 2.382, "formation_energy_ev_per_atom": -0.1, "refractive_index": 2.872, "tauc_gap_ev": 1.465, "bulk_modulus_gpa": 19.651, "shear_modulus_gpa": 10.616, "hse06_gap_between_levels_at_gamma_ev": 0.79, "failures": ["It gave no response to a field. Its ε∞ was very uneven or far too large, as a level in the gap can make it, and is left out."], "structure_from_the_learned_potential": {"cubic_cell_side_angstrom": 13.896, "positions_angstrom": {"As": [[12.87, 12.663, 9.744], [0.221, 2.09, 11.425], [7.911, 8.986, 9.142], [12.152, 7.312, 8.713], [12.413, 1.003, 8.67], [4.388, 10.394, 12.757], [13.244, 7.046, 3.601], [1.414, 6.371, 9.38], [2.466, 9.71, 6.403], [8.717, 13.831, 1.894], [7.573, 11.808, 2.843], [6.812, 7.627, 13.085], [8.359, 12.256, 6.488], [7.153, 0.548, 6.699], [3.073, 12.558, 1.904], [0.31, 7.184, 7.359], [0.551, 2.377, 8.996], [8.236, 4.53, 8.558], [2.945, 8.293, 9.534], [8.605, 9.908, 1.392], [6.407, 9.45, 11.453], [1.192, 9.017, 0.861], [8.564, 4.693, 10.993], [13.542, 13.126, 7.385], [0.301, 9.651, 7.581], [12.745, 8.069, 1.336], [11.093, 3.083, 6.412], [7.658, 2.338, 13.786], [2.031, 13.642, 6.815], [2.886, 4.759, 8.149], [3.357, 11.698, 7.524], [3.956, 10.867, 3.498]], "Ge": [[10.301, 7.689, 12.818], [10.421, 5.286, 5.449], [4.089, 13.871, 12.75], [12.088, 0.365, 4.356], [4.509, 4.666, 2.354], [12.375, 10.925, 13.688], [11.031, 7.431, 6.534], [11.047, 4.703, 10.878], [4.803, 11.981, 5.588], [6.426, 1.699, 10.105], [3.223, 8.323, 11.959], [8.864, 3.425, 2.875], [3.238, 5.077, 5.062], [6.912, 7.371, 2.827], [2.139, 2.842, 0.06], [10.182, 11.33, 11.521], [0.631, 1.261, 2.902], [7.328, 7.333, 6.303]], "S": [[1.442, 3.892, 12.109], [4.061, 6.196, 6.79], [6.585, 10.908, 6.458], [11.92, 5.064, 8.809], [5.364, 0.229, 5.394], [4.688, 3.559, 4.274], [6.581, 5.412, 1.769], [12.855, 13.753, 2.303], [13.728, 1.75, 4.942], [11.949, 6.166, 12.284], [1.318, 7.642, 12.974], [4.746, 1.806, 11.619], [6.38, 7.541, 8.357], [0.669, 11.015, 13.741], [8.046, 0.118, 13.64], [2.067, 0.631, 13.514], [4.251, 3.427, 0.525], [9.205, 12.011, 4.386], [11.648, 9.577, 11.953]], "Se": [[12.206, 8.753, 4.929], [4.766, 6.553, 12.542], [2.846, 0.586, 3.313], [5.178, 13.147, 0.859], [11.759, 2.528, 11.529], [9.759, 3.233, 0.601], [8.502, 2.15, 11.285], [7.837, 11.253, 12.151], [6.027, 3.585, 8.709], [1.691, 10.612, 4.295], [2.88, 6.268, 3.005], [6.464, 13.569, 8.89], [6.172, 9.035, 1.152], [3.651, 12.062, 11.24], [11.506, 5.316, 3.329], [2.311, 0.696, 8.998], [9.557, 2.556, 8.173], [1.483, 4.07, 6.274], [9.154, 8.087, 2.88], [9.269, 7.47, 10.399], [10.078, 1.676, 4.648], [9.142, 8.891, 6.619], [5.669, 8.023, 4.717], [8.042, 5.334, 5.157], [11.231, 12.881, 13.04], [7.133, 1.639, 2.632], [10.596, 11.943, 9.276], [12.119, 12.265, 5.711], [1.152, 9.893, 9.795], [0.505, 3.292, 1.694], [11.671, 10.161, 1.923]]}}, "structure_relaxed_by_dft": {"cubic_cell_side_angstrom": 13.902, "positions_angstrom": {"As": [[12.822, 12.747, 10.065], [0.27, 2.065, 11.335], [7.808, 8.919, 9.448], [12.273, 7.291, 8.722], [12.616, 0.759, 8.48], [3.898, 10.443, 13.232], [13.247, 6.908, 3.505], [1.5, 6.477, 9.482], [2.541, 9.834, 6.423], [8.735, 13.798, 1.784], [7.621, 11.78, 2.808], [6.625, 7.565, 12.843], [8.466, 12.23, 6.435], [7.26, 0.553, 6.644], [3.036, 12.528, 1.847], [0.451, 7.198, 7.4], [0.561, 2.366, 8.906], [8.361, 4.489, 8.578], [2.974, 8.469, 9.663], [8.611, 9.904, 1.287], [6.101, 9.435, 11.296], [1.062, 9.095, 0.794], [8.632, 4.661, 11.02], [13.895, 12.871, 7.386], [0.337, 9.685, 7.547], [12.626, 8.066, 1.316], [11.148, 3.05, 6.425], [7.629, 2.304, 13.772], [2.177, 0.048, 6.668], [2.97, 4.833, 8.24], [3.416, 11.922, 7.421], [4.009, 10.834, 3.403]], "Ge": [[10.093, 7.692, 12.781], [10.414, 5.257, 5.512], [4.057, 13.831, 12.729], [12.163, 0.382, 4.351], [4.53, 4.66, 2.344], [12.173, 10.968, 13.805], [11.083, 7.394, 6.555], [11.132, 4.692, 10.972], [4.894, 12.012, 5.494], [6.456, 1.679, 10.083], [3.048, 8.448, 12.125], [8.909, 3.397, 2.84], [3.273, 5.09, 5.087], [6.873, 7.403, 2.712], [2.171, 2.857, 0.032], [9.894, 11.471, 11.595], [0.652, 1.346, 2.885], [7.426, 7.393, 6.316]], "S": [[1.507, 3.859, 12.035], [4.092, 6.241, 6.81], [6.697, 10.905, 6.343], [12.054, 5.04, 8.905], [5.546, 0.232, 5.249], [4.704, 3.563, 4.275], [6.601, 5.386, 1.745], [12.878, 13.883, 2.252], [13.703, 1.903, 4.894], [11.848, 6.17, 12.455], [1.073, 7.692, 12.931], [4.783, 1.762, 11.611], [6.488, 7.424, 8.402], [0.473, 11.085, 13.735], [7.935, 0.064, 13.576], [2.057, 0.648, 13.555], [4.295, 3.406, 0.515], [9.302, 11.992, 4.298], [11.42, 9.693, 12.067]], "Se": [[12.382, 8.614, 4.926], [4.477, 6.585, 12.746], [2.797, 0.516, 3.367], [5.151, 13.176, 0.861], [11.855, 2.543, 11.661], [9.787, 3.104, 0.572], [8.526, 2.105, 11.27], [7.471, 11.142, 12.24], [6.11, 3.591, 8.698], [1.769, 10.533, 4.25], [2.936, 6.282, 3.003], [6.511, 13.577, 8.821], [6.202, 9.033, 0.97], [3.407, 11.992, 11.411], [11.412, 5.283, 3.339], [2.47, 0.868, 8.932], [9.684, 2.49, 8.255], [1.576, 4.061, 6.382], [9.14, 8.029, 2.747], [9.453, 7.397, 10.331], [10.088, 1.609, 4.713], [9.248, 8.89, 6.462], [5.729, 7.995, 4.706], [8.035, 5.312, 5.267], [10.936, 12.894, 13.355], [7.148, 1.643, 2.543], [10.722, 11.993, 9.368], [12.301, 12.31, 5.636], [1.108, 10.017, 9.782], [0.548, 3.373, 1.657], [11.591, 10.129, 2.062]]}}, "run_times": ["melt and quench on a learned NEP in LAMMPS, and an anneal on PET-MAD-S 1.6, 6 runs (100 atoms): 1,008 to 1,292 s each on 4 vCPUs (AMD EPYC).", "r²SCAN+rVV10 relaxation in VASP, 6 runs (100 atoms): 331 to 1,889 s each on 16 vCPUs (AMD EPYC, Intel Xeon).", "r²SCAN response to a field in VASP, 4 runs (100 atoms): 1,175 to 2,021 s each on 16 vCPUs (AMD EPYC, Intel Xeon).", "r²SCAN+rVV10 force constants in VASP, 4 runs (100 atoms): 351 to 1,100 s each on 16 vCPUs (AMD EPYC, Intel Xeon).", "r²SCAN+rVV10 elastic constants in VASP, 6 runs (100 atoms): 642 to 1,239 s each on 16 vCPUs (AMD EPYC, Intel Xeon).", "HSE06 levels in VASP, 4 runs (100 atoms): 134 to 193 s each on 16 vCPUs (AMD EPYC).", "r²SCAN optical spectrum in VASP, 4 runs (100 atoms): 520 to 685 s each on 16 vCPUs (AMD EPYC, Intel Xeon)."]}